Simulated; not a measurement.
{"formula": "Co2Sc2O7", "space_group": "I4_1/a", "property": "a calculation that gave no result", "of": {"calculation": "magnetocrystalline anisotropy", "settings": {"functional": "r2SCAN", "self-consistent": false}}, "method": {"name": "magnetocrystalline anisotropy, for the crystal as relaxed in r²SCAN+U (U = 2.3 eV on Co)", "program": "dft"}, "notes": ["The remaining notes are on the crystal's structure and ground state.", "In our tests on oxides, the gap in r²SCAN with a U missed measured ones by 0.5 eV on average, and was about as often too wide as too narrow.", "r²SCAN+U can choose the wrong magnetic order, or give one to a crystal that really has none.", "With a U, an order of the d orbitals can distort a crystal far more than it really does."], "structure": {"origin_choice": 2, "cell": {"a": 6.701, "c": 9.494}, "sites": [["Co", "8c", 0, 0, 0], ["Sc", "8d", 0, 0, 0.5], ["O", "4b", 0, 0.25, 0.625], ["O", "8e", 0, 0.25, 0.3335], ["O", "16f", 0.2087, 0.0404, 0.1281]], "relaxed_in": "r²SCAN+U (U = 2.3 eV on Co)", "starting_structure": "a guess, made by putting other elements into another crystal's structure, and relaxing or resizing it with learned potentials"}, "ground_state": {"method": "r²SCAN+U", "program": "dft", "energy_above_hull_meV_per_atom": 67, "magnetic_order": "antiferromagnetic"}, "notes_on_the_results": {"notes": ["The anisotropy is not settled, since the spins' response to spin–orbit coupling comes out unstable. An unstable response may be the method's fault, or the calculated collinear order may be no minimum.", "The remaining notes are on the crystal's structure and ground state.", "The crystal's structure is within 0.1 Å of space group Fd-3m.", "The crystal's relaxation began in space group Fd-3m with 22 atoms in the primitive cell, and didn't keep that symmetry."]}, "run_times": {"this_calculation": ["r²SCAN single point with force-theorem magnetic anisotropy, stopped by an error, 3 runs (22 atoms, 48 k-points, spin-polarised): 55 s to 1.7 min each on 16 vCPUs (AMD EPYC), summing to 3.7 min."]}}